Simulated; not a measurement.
{"formula": "Ni2PdF6", "space_group": "P4_2/mnm", "property": "magnetic ground state among collinear orders", "method": {"name": "r²SCAN+U (U = 2.4 eV on Ni)", "program": "dft", "known_error": "On oxides and halides with a U in our tests, it told rightly whether a magnet has a net moment or is an antiferromagnet in 158 of 184, missed measured ordered moments by 0.3 μB on average, and gave an order to 10 of 11 that really have none. Its competing phases and elements may have used any of our builds. Put on one zero, their energies agreed within 0.13 meV per atom in nine of ten, but about one magnetic run in fifty ended in another state."}, "notes": ["The moments are spins alone, and a site's is that within a sphere whose radius is about 0.4 of its atom's shortest bond.", "A label such as F2 counts that element's sites, in the structure's order."], "caution": "Some of these results are doubtful; see the notes after them.", "values": {"magnetic_order": "antiferromagnetic", "kind_of_order_is_decided_in_this_method": true, "net_moment_μB_per_formula_unit": 0.0, "site_moments_μB": {"Ni": [1.74, -1.74], "Pd": [1.41, -1.41], "F2": [0.07, -0.07]}, "list_of_orders": [{"order": "the ground state's order (spins opposed in none of the Ni–Pd pairs at 3.18 Å, all of the Ni–Ni pairs at 3.73 Å and all of the Pd–Pd pairs at 5.85 Å)", "energy_meV_per_magnetic_atom": -33}, {"order": "spins opposed in half of the Ni–Pd pairs at 3.18 Å, all of the Ni–Ni pairs at 3.73 Å and none of the Pd–Pd pairs at 5.85 Å", "energy_meV_per_magnetic_atom": -25}, {"order": "spins opposed in half of the Ni–Pd pairs at 3.18 Å, all of the Ni–Ni pairs at 3.73 Å and all of the Pd–Pd pairs at 5.85 Å", "energy_meV_per_magnetic_atom": -25}, {"order": "Ni opposed to Pd (spins opposed in all of the Ni–Pd pairs at 3.18 Å, none of the Ni–Ni pairs at 3.73 Å and none of the Pd–Pd pairs at 5.85 Å)", "energy_meV_per_magnetic_atom": -22}, {"order": "parallel spins", "energy_meV_per_magnetic_atom": 0}]}, "structure": {"cell": {"a": 4.788, "c": 9.483}, "sites": [["Ni", "4e", 0, 0, 0.3327], ["Pd", "2a", 0, 0, 0], ["F", "4f", 0.3166, 0.3166, 0], ["F", "8j", 0.296, 0.296, 0.3226]], "relaxed_in": "r²SCAN+U (U = 2.4 eV on Ni)", "starting_structure": "a calculated one from the Alexandria database"}, "ground_state": {"method": "r²SCAN+U", "program": "dft", "energy_above_hull_meV_per_atom": 16}, "notes_on_the_results": {"notes": ["By their coarse meshes of k-points, the list's energies can be several meV off.", "Spins are parallel out to 3.17 Å, and opposed in all of the Ni–Ni pairs at 3.73 Å and in all of the Ni–Pd pairs at 3.74 Å. The spins form alternating (100) layers, 2.4 Å apart.", "This is the lowest state found from 22 collinear starts. The list's distances and energies, per Ni or Pd atom, are from rougher runs with fewer k-points, on the structure relaxed from parallel spins. With the two compared states relaxed and with the full k-points, this state lies 33 meV per Ni or Pd atom below parallel spins. The list leaves out further states, from −23 up.", "The crystal has moments on Pd, which has no U, and in our tests on such compounds the gap in r²SCAN+U was typically a third of HSE06's."]}}